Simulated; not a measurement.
{"formula": "Ti3InO", "space_group": "Pm-3m", "property": "Bader charges", "method": {"name": "r²SCAN, with Bader's analysis of the density", "program": "our DFT code", "known_error": "In our tests on over 100 crystals, our DFT code's and VASP's mean charges of an element differed by 0.01 e in the median, and by about 0.3 e at most, in perchlorates, where our DFT code's match a calculation with all the electrons."}, "notes": ["A Bader charge is not an oxidation state: in a salt it's usually smaller, and in an alloy it also counts how the atoms share the space.", "Our own script averages the atoms' charges, and gives any maximum of the density on a bond between two like atoms of a non-metal or metalloid to those atoms.", "Electrons between the atoms, as in an electride, count as an atom's unless the density has a maximum there.", "The remaining notes are on the crystal's structure and ground state.", "r²SCAN can give a metal moments that are too large, or that the real one lacks, and can choose the wrong order."], "caution": "The crystal's structure or ground state is in some doubt; see the notes after the results.", "values": {"mean_charges_e": {"Ti": 1.05, "In": -1.58, "O": -1.57}, "mean_basin_volumes_Å3": {"Ti": 12.2, "In": 27.3, "O": 10.1}}, "structure": {"cell": {"a": 4.201}, "sites": [["Ti", "3c", 0, 0.5, 0.5], ["In", "1a", 0, 0, 0], ["O", "1b", 0.5, 0.5, 0.5]], "relaxed_in": "r²SCAN", "starting_structure": "a calculated one from the Open Quantum Materials Database"}, "ground_state": {"method": "r²SCAN", "program": "our DFT code", "energy_above_hull_meV_per_atom": 52, "magnetic_order": "ferromagnetic", "kind_of_order_is_decided_in_this_method": false}, "notes_on_the_results": {"notes": ["The remaining notes are on the crystal's structure and ground state.", "Another structure of this formula, one from OQMD in space group Cmcm, lies 26 meV per atom below the crystal.", "The magnetic order is undecided, since the lowest states are too close to rank with confidence."]}, "run_times": {"this_property": ["Our DFT code, r²SCAN single point with Bader charges (5 atoms, 12×12×12 k-mesh, spin-polarised): 24 s on 4 vCPUs (AMD EPYC)."]}}